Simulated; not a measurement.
{"material": "A free film of tetragonal (P4₂/nmc) HfO2 with (112) faces, 8 layers of cations thick, at its crystal's own lattice, with 1 × (3 O replaced by 2 N) on each face of the cell", "series": ["A free film of tetragonal (P4₂/nmc) HfO2 with (112) faces, 8 layers of cations thick, at its crystal's own lattice, with both faces ended alike. What changes is the ending.", "A free film of HfO2 with faces that come from the fluorite cube's {110}, 8 layers of cations thick, at its crystal's own lattice, with 1 × (3 O replaced by 2 N) on each face of the cell. What changes is the phase and its face.", "A free film of a compound in the phase tetragonal (P4₂/nmc) with (112) faces, 8 layers of cations thick, at its crystal's own lattice, with 1 × (3 O replaced by 2 N) on each face of the cell. What changes is the compound."], "method": "Plane-wave PAW DFT in VASP 6.6.1, with static nuclei and a 600 eV cutoff, on a neutral periodic film of Hf16O26N4 with 14 Å of vacuum and a dipole correction. It was cut from the crystal's r²SCAN+rVV10 structure (indexed on a cell of 3.565, 3.565 and 5.157 Å at 90.0°, 90.0° and 90.0°), with a face of 5.042 × 7.212 Å at 90.0°. Energies are on a 2×1 k-mesh that is shifted off Γ. Levels are on a 2×2 one with Γ, which can miss a band's edge, and so are HSE06's energies, as differences from r²SCAN+rVV10's. One-shot HSE06 is HSE06's energy and levels on r²SCAN+rVV10's orbitals, without self-consistency. There is no vibrational energy, substrate or electrode. The learned potential PET-MAD, with an electrostatic term of ours, relaxed 489 arrangements of a face on 1 cut of the crystal, with the inside held, and then 89 whole films. It also relaxed 6 starts made from the forms that like films take at another thickness or strain, in a smaller cell or in a like compound. This film comes from such a start. With steps from PET-MAD, r²SCAN+rVV10 relaxed 9 structures, and this is the lowest that keeps the phase. The others ended -0.15, -0.48, -0.48, -0.58, -0.64, -0.67, -0.67 and -0.88 eV from it. One that only DFT keeps may have little or no barrier against leaving its phase. No larger cell was searched, and no other phase unless this film or a like one fell into it. Every atom was free, with no symmetry. The other functionals' values are single points on that structure and on its crystal's. By our own marks, a film keeps its phase if at most a twentieth of its middle layers' bonds break, as few are new, and as vectors they lie within 0.3 Å of the crystal's on average, and keep 40% of the differences between their lengths. A bond that moves by over 1.2 Å counts as broken.", "known_errors": ["We have no measured energy for this sort of ending.", "The crystals' ionisation energies in HSE06, one-shot or self-consistent, against 9 from photoemission on oxides and GaN: 7% off on average (our mark is 10%), and 3 are too large in size; the changes between them are 71% off (mark 50%), and 24 of 27 go the right way. This missed our marks.", "A search with twice the effort, from another seed, found a lower form, by over 0.02 J/m², in 3 of 34 films with an ending or moved ions that keep their phase. The largest gain was 0.09 J/m², or 8% of their mean surface energy.", "The records give the forms so found, but a film with no such start may have missed as much.", "In PBEsol, Quantum ESPRESSO's energies for each area differ from VASP's by 1.1% on average, in 82 of our bare films.", "On average over the 348 of our bare HfO2 films that had both, one-shot HSE06 differs from self-consistent HSE06 by 0.3% in the energy for each area, +0.05 eV (+0.6%) in the ionisation energy and +0.13 eV (+2.5%) in the gap.", "Another code, our DFT code, with its own PAW files, puts the polar, antipolar and tetragonal crystals' r²SCAN+rVV10 energies over the monoclinic's within 2.1 meV per cation of VASP's, and within 3.5%."], "doubts": ["Some of these results are doubtful; see the notes after them."], "thickness_at_the_crystal's_density_nm": 1.44, "r²SCAN+rVV10_phase": "Of the 96 bonds that its middle has as cut, it has broken 2, and it has made 0 new. As vectors they lie 0.29 Å from the crystal's, and have 96% of the differences between their lengths. The coordination there is 6.5. So it keeps its phase. It is only metastable, as another film that was found lies 0.88 eV a cell (55 meV per cation) lower in r²SCAN+rVV10, at the same lattice. Of the 96 bonds that that one's middle has as cut, it has broken 16, and it has made 0 new. As vectors they lie 0.52 Å from the crystal's, and have 145% of the differences between their lengths. The coordination there is 6.2. So it has left its phase, as it was cut. Of the compound's crystals that we calculated, each turned and strained to fit, the nearest to its middle is tetragonal (P4₂/nmc), with the atoms a root-mean-square 0.37 Å off, and the next is non-polar orthorhombic (Pbcn), at 0.38 Å. That is no close fit.", "energies": {"about": "The film's energy over that of its crystal and the gases, for the area of its two faces, so it's their mean. The cell takes up 4 NH3 and gives off 6 H2O, as free molecules at 0 K.", "surface_energy_J_per_m2": {"r²SCAN+rVV10": 3.997, "r²SCAN": 3.692, "PBEsol": 3.376, "LDA": 3.785, "one-shot HSE06": 3.348, "HSE06": 3.343, "spread_as_percent_of_the_main_value": 16}, "the_compound's_usual_phase": "monoclinic (P2₁/c)", "the_film's_energy_over_that_phase's_crystal_and_the_gases_meV_per_cation": {"r²SCAN+rVV10": 1261.9, "r²SCAN": 1194.9, "PBEsol": 1092.6, "LDA": 1188.4, "one-shot HSE06": 1105.3, "HSE06": 1103.2}, "its_own_crystal's_part_of_that_meV_per_cation": {"r²SCAN+rVV10": 127.8, "r²SCAN": 147.5, "PBEsol": 134.8, "LDA": 114.6, "one-shot HSE06": 155.5, "HSE06": 154.7}, "coverage": "2.75 × (3 O replaced by 2 N) per nm²", "energy_of_the_change_from_the_bare_film_eV": {"for": "each (3 O replaced by 2 N)", "r²SCAN+rVV10": 4.335, "r²SCAN": 4.216, "PBEsol": 3.796, "LDA": 4.249, "one-shot HSE06": 3.756, "HSE06": 3.758, "methods_agree_on_the_sign": "yes"}}, "r²SCAN+rVV10_stress": {"about": "The film's stress beyond its crystal's, as the mean of its two faces. It's positive where a face would shrink, and x is along the cell's first axis.", "surface_stress_N_per_m": {"xx": -4.28, "yy": 5.25, "xy": 0.27}}, "levels_eV": {"the_top's_vacuum_over_the_bottom's": {"r²SCAN+rVV10": 0.01, "r²SCAN": 0.01, "PBEsol": 0.01, "LDA": 0.01, "HSE06": 0.01}, "about_the_edges": "Against the vacuum beside each face. The film's own edges are its last filled and first empty levels, wherever in the film they lie. The crystal's edges are those of the bulk, placed by the mean potential at the middle layers' cations, so they leave out surface states and confinement.", "the_film's_own_edges": {"r²SCAN+rVV10": {"top": {"ionisation_energy": 5.57, "electron_affinity": 1.63}, "bottom": {"ionisation_energy": 5.56, "electron_affinity": 1.62}, "gap": 3.94}, "one-shot HSE06": {"top": {"ionisation_energy": 6.09, "electron_affinity": 1.38}, "bottom": {"ionisation_energy": 6.09, "electron_affinity": 1.38}, "gap": 4.71}, "HSE06": {"top": {"ionisation_energy": 6.01, "electron_affinity": 1.39}, "bottom": {"ionisation_energy": 6.0, "electron_affinity": 1.38}, "gap": 4.62}}, "the_crystal's_edges": {"r²SCAN+rVV10": {"top": {"ionisation_energy": 6.32, "electron_affinity": 1.15}, "bottom": {"ionisation_energy": 6.31, "electron_affinity": 1.14}, "gap": 5.17}, "one-shot HSE06": {"top": {"ionisation_energy": 7.03, "electron_affinity": 0.68}, "bottom": {"ionisation_energy": 7.02, "electron_affinity": 0.68}, "gap": 6.35}, "HSE06": {"top": {"ionisation_energy": 6.94, "electron_affinity": 0.69}, "bottom": {"ionisation_energy": 6.93, "electron_affinity": 0.68}, "gap": 6.25}}, "change_in_the_crystal's_ionisation_energy_from_the_bare_film_as_the_faces'_mean": {"r²SCAN+rVV10": 0.06, "one-shot HSE06": 0.06, "HSE06": 0.02, "methods_agree_on_the_sign": "too close to tell"}}, "r²SCAN+rVV10_structure": {"about": "Coordinations are Hoppe's effective ones, with their weighted bond lengths. An anion's charge is Bader's, with its hydrogens'. A face's anions are those down to 1.2 Å under its outer layer of cations.", "space_group_within_0.05_A": "P-1", "its_cut_leaves_two_like_faces": true, "the_crystal": {"coordination": 6.8, "bond_A": 2.143, "bader_charge_e": 2.67, "anions": ["8 O on 4 cations at 2.21 Å, -1.34 e"]}, "layers_of_cations_from_the_top": {"coordination": [4.8, 6.4, 6.8, 6.1, 6.1, 6.8, 6.4, 4.8], "bond_A": [2.058, 2.146, 2.157, 2.113, 2.113, 2.158, 2.146, 2.058], "bader_charge_e": [2.43, 2.57, 2.65, 2.66, 2.66, 2.65, 2.57, 2.43]}, "spacings_between_them_A": [1.404, 1.96, 1.787, 1.835, 1.786, 1.96, 1.403], "their_changes_from_the_crystal's_percent": [-22.1, 8.7, -0.8, 1.8, -0.9, 8.7, -22.2], "each_face's_anions_and_any_foreign_ones_inside": {"top": ["1 N on 3 cations at 2.12 Å, -1.75 e", "2 O on 3 cations at 2.10 Å, -1.31 e", "1 O on 4 cations at 2.24 Å, -1.35 e"], "bottom": ["1 N on 3 cations at 2.12 Å, -1.75 e", "2 O on 3 cations at 2.10 Å, -1.31 e", "1 O on 4 cations at 2.24 Å, -1.35 e"], "inside": ["2 N on 4 cations at 2.12 Å, -1.63 e"]}, "cell_A": [[5.042, 0.0, 0.0], [0.0, 7.212, 0.0], [0.0, 0.0, 27.1]], "fractional_positions": {"O": "0.2964 0.5754 0.7423; 0.8120 0.5724 0.7349; 0.7450 0.8703 0.6829; 0.7720 0.2930 0.6709; 0.2818 0.3662 0.6624; 0.7064 0.5983 0.6102; 0.1859 0.0905 0.6091; 0.6960 0.0438 0.5963; 0.1695 0.5600 0.5834; 0.7022 0.3391 0.5418; 0.2341 0.8532 0.5402; 0.2103 0.2809 0.5284; 0.7368 0.7937 0.5276; 0.7592 0.0855 0.4724; 0.2851 0.5976 0.4714; 0.2621 0.0257 0.4597; 0.7929 0.5395 0.4585; 0.3273 0.3188 0.4164; 0.8009 0.8346 0.4037; 0.3113 0.7884 0.3908; 0.7905 0.2809 0.3898; 0.2147 0.5129 0.3376; 0.7246 0.5859 0.3290; 0.7514 0.0086 0.3172; 0.6846 0.3065 0.2651; 0.2003 0.3036 0.2577", "N": "0.2179 0.0826 0.7321; 0.2580 0.7946 0.6612; 0.2385 0.0843 0.3387; 0.2786 0.7963 0.2678", "Hf": "0.0666 0.8128 0.7249; 0.0665 0.3478 0.7229; 0.5455 0.5889 0.6797; 0.4561 0.0716 0.6645; 0.9879 0.8248 0.6007; 0.9667 0.3253 0.5988; 0.4778 0.5747 0.5374; 0.4938 0.0720 0.5302; 0.0025 0.8070 0.4698; 0.0190 0.3043 0.4624; 0.5301 0.5536 0.4012; 0.5089 0.0541 0.3992; 0.0406 0.8073 0.3355; 0.9512 0.2901 0.3203; 0.4302 0.5313 0.2771; 0.4300 0.0661 0.2751"}}, "notes_on_the_results": {"doubts": ["Any faces with which it leaves its phase are passed over, so its faces needn't be those that it has at other thicknesses.", "The bare film that its change counts from is only metastable, 0.30 J/m² over one that has left the phase, in r²SCAN+rVV10.", "No barrier towards the lower film was calculated, so this one may only rest on a shoulder on the way there."]}, "run_times": ["a crystal's r²SCAN+rVV10 relaxation in VASP, with steps from PET-MAD, 6 runs (12 atoms): 264 to 519 s each on 8 vCPUs (AMD EPYC).", "a search of the faces with the learned potential PET-MAD, 5 runs (46 to 48 atoms): 199 to 522 s each on 16 vCPUs (AMD EPYC, Intel Xeon).", "a film's r²SCAN+rVV10 relaxation in VASP, with steps from PET-MAD, 21 runs (46 to 48 atoms): 345 to 2,192 s each on 16 vCPUs (AMD EPYC, Intel Xeon).", "relaxations with the learned potential PET-MAD, 6 runs (46 to 48 atoms): 54 to 169 s each on 8 vCPUs (AMD EPYC, Intel Xeon).", "a film's single points in VASP, in r²SCAN+rVV10, r²SCAN, PBEsol and the LDA, with Bader's charges by critic2, 2 runs (46 to 48 atoms): 509 to 530 s each on 16 vCPUs (AMD EPYC, Intel Xeon).", "a film's one-shot HSE06 single point in VASP, after one in r²SCAN+rVV10, 2 runs (46 to 48 atoms): 748 to 783 s each on 16 vCPUs (AMD EPYC, Intel Xeon).", "a film's HSE06 single point in VASP, after one in r²SCAN+rVV10, 2 runs (46 to 48 atoms): 3,218 to 4,043 s each on 32 vCPUs (AMD EPYC, Intel Xeon).", "a crystal's single points in VASP, in r²SCAN+rVV10, r²SCAN, PBEsol and the LDA, with Bader's charges by critic2, 2 runs (12 atoms): 172 to 288 s each on 8 vCPUs (AMD EPYC, Intel Xeon).", "a crystal's one-shot HSE06 single point in VASP, after one in r²SCAN+rVV10, 3 runs (12 atoms): 135 to 157 s each on 8 vCPUs (AMD EPYC).", "a crystal's HSE06 single point in VASP, after one in r²SCAN+rVV10, 3 runs (12 atoms): 583 to 984 s each on 32 vCPUs (AMD EPYC).", "a crystal's r²SCAN+rVV10 relaxation in VASP, with steps from PET-MAD, 3 runs (12 to 24 atoms): 415 to 482 s each on 16 vCPUs (AMD EPYC).", "a crystal's single points in VASP, in r²SCAN+rVV10, r²SCAN, PBEsol and the LDA, with Bader's charges by critic2 (12 atoms): 176 s on 16 vCPUs (AMD EPYC).", "a molecule's r²SCAN+rVV10 relaxation in VASP, and its single points in the other functionals, 2 runs (3 to 4 atoms): 344 to 457 s each on 16 vCPUs (AMD EPYC, Intel Xeon)."]}